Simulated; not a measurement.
{"formula": "Sr2RuTaO6", "space_group": "Fm-3m", "property": "plasma frequency and Fermi velocity", "method": {"name": "r²SCAN", "program": "The DFT code and BoltzTraP2 26.3.1", "known_error": "In our tests on 28 metals, its plasma frequencies missed the measured ones by 13% in the median and were mostly too high, most of all in the magnets Fe and FeSn, at 1.7 and 2.6 times the measured."}, "notes": ["BoltzTraP2 interpolated the bands from 72 irreducible k-points. The sums over the Fermi surface are at 300 K, without spin–orbit coupling. The plasma frequency is Drude's, unscreened. All electrons are taken to have one mean free path λ, which isn't calculated. Correlations that make electrons heavier are left out.", "These are the figures of the magnetic order that is given, and can change much with that order.", "The remaining notes are on the crystal's structure and ground state.", "Without a U, r²SCAN can turn an insulating oxide or halide with moments into a metal.", "The magnetic orders were compared without spin–orbit coupling, which is strong on Ru, and can change which is lowest.", "r²SCAN can give a metal moments that are too large, or that the real one lacks, and can choose the wrong order."], "caution": "The crystal's structure or ground state is in some doubt; see the notes after the results.", "structure": {"cell": {"a": 7.965}, "sites": [["Sr", "8c", 0.25, 0.25, 0.25], ["Ru", "4a", 0, 0, 0], ["Ta", "4b", 0.5, 0.5, 0.5], ["O", "24e", 0.2527, 0, 0]], "relaxed_in": "r²SCAN", "starting_structure": "a calculated one from the Alexandria database"}, "values": {"plasma_frequency_eV": 2.25, "rms_fermi_velocity_1e5_m_per_s": 2.82, "resistivity_times_mean_free_path_1e-16_ohm_m2": 28.9, "spin_polarisation_of_current_percent": -100}, "ground_state": {"method": "r²SCAN", "program": "dft", "energy_above_hull_meV_per_atom": 20, "magnetic_order": "ferromagnetic"}, "notes_on_the_results": {"notes": ["The mean plasma frequency is 0.00 eV for the majority spin and 2.25 eV for the minority spin, which add in squares. In these sums the two spins have 0.00 and 0.31 states per eV and atom. With one relaxation time, the current's spin polarisation is 100%, in favour of the minority spin.", "The remaining notes are on the crystal's structure and ground state.", "The Ru ions lie on a symmetry axis and, by a rough count from the net moment, may have their d level partly filled. Uniform strains that split it led to no clearly lower state, but no run started from a Jahn–Teller distortion that alternates from ion to ion. So r²SCAN could have missed a gap that needs such a distortion, or an order of the orbitals or charges."]}, "run_times": {"this_property": ["r²SCAN single point with band energies, 3 runs (10 atoms, 1,024 k-points, spin-polarised): from 10 s (bands at 29 k-points) to 15 s (bands at 320 k-points) on 16 vCPUs (AMD EPYC), summing to 35 s.", "BoltzTraP2, band interpolation and Boltzmann transport, 2 runs (10 atoms, 5 bands): 4 s (29 irreducible k-points) and 4 s (72 irreducible k-points) on 4 vCPUs (Intel Xeon).", "Together these used 9.9 vCPU-minutes."]}}